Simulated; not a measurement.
{"formula": "LaPtAl6", "space_group": "P4/mmm", "property": "electric field gradients and quadrupole couplings", "method": {"name": "r²SCAN", "program": "dft", "known_error": "These runs use's own PAW data, which differ from the ground state's."}, "notes": ["The gradients are for atoms at rest. Vzz is the tensor's principal value of largest size. A coupling is the size of eQVzz/h, for the isotope's tabulated quadrupole moment Q (Stone, IAEA, INDC(NDS)-0833, 2021). A site's number counts its element's sites in the structure's order.", "Spin–orbit coupling is left out, which can move the gradients at and beside Pt. In our tests it moved some heavy elements' by next to nothing, and Bi's in Bi₂Se₃ by over half.", "We haven't compared a gradient at Pt with measurement, so the known error doesn't cover it."], "caution": "Some of these results are doubtful; see the notes after them.", "values": {"sites": {"La": {"Vzz_1e21_V_per_m2": 8.66, "asymmetry": 0.0, "isotope": "139La", "quadrupole_coupling_size_MHz": 43.1, "highest_NQR_line_MHz": 9.25}, "Pt": {"Vzz_1e21_V_per_m2": 13.9, "asymmetry": 0.0, "Vzz_axis": "along c"}, "Al1": {"Vzz_1e21_V_per_m2": -0.92, "asymmetry": 0.0, "isotope": "27Al", "quadrupole_coupling_size_MHz": 3.25, "highest_NQR_line_MHz": 0.974}, "Al2": {"Vzz_1e21_V_per_m2": 2.34, "asymmetry": 0.2, "isotope": "27Al", "quadrupole_coupling_size_MHz": 8.29, "highest_NQR_line_MHz": 2.47}}}, "structure": {"cell": {"a": 4.318, "c": 8.378}, "sites": [["La", "1a", 0, 0, 0], ["Pt", "1b", 0, 0, 0.5], ["Al", "2h", 0.5, 0.5, 0.1495], ["Al", "4i", 0, 0.5, 0.3358]], "relaxed_in": "r²SCAN", "starting_structure": "a calculated one from the Alexandria database"}, "ground_state": {"method": "r²SCAN", "program": "dft", "energy_above_hull_meV_per_atom": 0, "magnetic_order": "none"}, "notes_on_the_results": {"notes": ["By Löwdin's projections in the DFT code, Pt's d orbitals hold 9.03 electrons, and dxy + dx²−y² − (dxz + dyz)/2 − dz² is −0.05, with z along the axis of Vzz. These counts move charge from anions to cations, so they compare only between sites with like neighbours, and to about 0.03 electron. A positive imbalance makes Vzz more positive, but uneven p orbitals, which aren't counted, often outweigh it.", "The gradient at Pt is what is left of large parts that cancel.", "At La, Al1 and Al2, a coarser mesh of k-points may change the gradient by up to a quarter, or by 0.04 × 10²¹ V/m² where it is small."]}, "run_times": {"this_property": ["r²SCAN single point with electric field gradients (8 atoms, 2,560 k-points): 22 s on 4 vCPUs (Intel Xeon).", "r²SCAN single point with electric field gradients on a coarser k-mesh as a check (8 atoms, 1,210 k-points): 18 s on 4 vCPUs (Intel Xeon).", "r²SCAN single point (8 atoms, 512 k-points): 9 s on 4 vCPUs (AMD EPYC).", "Together these used 3.3 vCPU-minutes."]}}